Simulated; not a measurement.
{"formula": "K3VSi2O7", "space_group": "Cmcm", "property": "refractive index and optical absorption", "method": {"name": "r²SCAN+U by independent particles, moved to HSE06's gap, without excitons, local fields, phonons or spin–orbit coupling", "program": "dft", "known_error": "We have no test on magnets, and in our tests on 54 other crystals with direct gaps over 1.2 eV, it missed the refractive index measured below the gap by 3% on average."}, "notes": ["The onsets share the error of HSE06's gap. In our tests on seven magnetic oxides of Ti or V, HSE06's gap was 0.9 to 2.2 eV wider than the measured one.", "The remaining notes are on the crystal's structure and ground state.", "In our tests on oxides, the gap in r²SCAN with a U missed measured ones by 0.5 eV on average, and was about as often too wide as too narrow.", "r²SCAN+U can choose the wrong magnetic order, or give one to a crystal that really has none.", "With a U, an order of the d orbitals can distort a crystal far more than it really does."], "caution": "Some of these results are doubtful; see the notes after them.", "structure": {"cell": {"a": 5.48, "b": 9.649, "c": 13.459}, "sites": [["K", "4c", 0, 0.007, 0.25], ["K", "8f", 0, 0.3351, 0.0949], ["V", "4a", 0, 0, 0], ["Si", "8f", 0, 0.3345, 0.6272], ["O", "4c", 0, 0.6464, 0.25], ["O", "8f", 0, 0.1722, 0.5994], ["O", "16h", 0.2425, 0.4124, 0.5862]], "relaxed_in": "r²SCAN+U (U = 1 eV on V)", "starting_structure": "a guess, made by putting other elements into another crystal's structure, and relaxing or resizing it with learned potentials"}, "values": {"refractive_index_at_long_wavelengths": 1.66, "electronic_permittivity": 2.76, "refractive_index_at_589_nm": 1.68, "refractive_index_at_589_nm_by_polarisation": {"along a": 1.7, "along b": 1.66, "along c": 1.67}, "birefringence_at_long_wavelengths": 0.036, "birefringence_at_589_nm": 0.043, "abbe_number": 47, "onset_of_direct_absorption_at_1_per_μm_eV": 4.74, "onset_above_band_gap_eV": 1.64, "onset_of_direct_absorption_at_10_per_μm_eV": 5.36, "direct_absorption_at_589_nm_per_μm": 0, "efficiency_of_an_ideal_solar_cell_0.5_μm_thick_by_direct_absorption_percent": 0.2}, "ground_state": {"method": "r²SCAN+U", "program": "dft", "energy_above_hull_meV_per_atom": 0, "magnetic_order": "antiferromagnetic"}, "notes_on_the_results": {"notes": ["Every transition is moved up by 1.64 eV, which makes the least direct gap 3.10 eV, as in HSE06. That is also its band gap.", "The transition across r²SCAN+U's least direct gap is forbidden or nearly so: its Kane energy 2|p|²/m is under 0.01 eV. The first transition at that point whose mean Kane energy is 1 eV or more lies 2.09 eV higher.", "Direct absorption that is under 1 per μm, but can still matter in a thick piece, begins at the least direct gap of 3.10 eV.", "The polarisations' onsets lie close together: their spread, from where one reaches 1 per μm to where all do, is 0.06 eV.", "Up to 10 eV, the mean ε₂, smoothed by 0.1 eV, has peaks of 0.80 at 5.4 eV, 0.67 at 6.8 eV, 1.8 at 7.8 eV and 1.6 at 9.2 eV.", "Sunlight (AM1.5G) offers 1.4 mA/cm² above the band gap of 3.10 eV, of which a film 500 nm thick on a mirror, with no reflection at its front, absorbs 0.1. With only the radiative loss of a perfect absorber with that gap, a film's efficiency would be 0.2%. That is as uncertain as the absorption near the edge.", "The shift exceeds the gap that it corrects, so the strength of the absorption near the edge is uncertain. Where that absorption is strong, the index is uncertain too, even at long wavelengths. In a magnet one shift for all transitions is crude, and those within an ion's own shell, which colour many such crystals, are missing.", "The remaining notes are on the crystal's structure and ground state.", "The crystal's relaxation began in space group P6_3/mmc with 26 atoms in the primitive cell, and didn't keep that symmetry."]}, "run_times": {"this_property": ["HSE06 single point with band energies (52 atoms, 18 k-points, bands at 6 k-points, spin-polarised): 2.6 min on 32 vCPUs (Intel Xeon).", "r²SCAN+U single point with independent-particle optics (52 atoms, 60 k-points, 30-point k-mesh for the optics, 353 bands, k·p interpolation between the k-points, spin-polarised): 3.0 min on 16 vCPUs (Intel Xeon).", "r²SCAN+U single point with independent-particle optics (52 atoms, 60 k-points, 1 k-point for the optics, 86 empty bands, spin-polarised): 93 s on 16 vCPUs (Intel Xeon).", "Together these used 2.6 vCPU-hours."]}}